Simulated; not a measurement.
{"formula": "Ba3Sn2O7", "space_group": "I4/mmm", "property": "Raman spectrum", "method": {"name": "harmonic modes at Γ, from force constants, Born charges and Raman tensors by perturbation theory in r²SCAN, with Placzek's formula for a powder's areas at 532 nm and 300 K, off resonance", "program": "The DFT code, with our own scripts for the modes, their symmetries and their areas", "known_error": "In our tests on 40 insulators, half of 110 measured Raman lines were met within 1.4%, and nine in ten within 7%; the line of largest area was the one that is measured strongest in 8 of 10 crystals (whose spectra we took from memory), and no efficiency was set against a measured one."}, "notes": ["Strongest means of largest area. Widths aren't calculated, and a narrow line may stand taller.", "Only a few kinds of bond are examined in naming a mode's motion, so it may also stretch others.", "The values leave out spin–orbit coupling.", "The remaining notes are on the crystal's structure and ground state.", "The gap in r²SCAN is typically 20 to 30% too narrow, by our tests."], "caution": "Some of these results are doubtful; see the notes after them.", "values": {"lines_allowed_by_symmetry": 10, "strongest_line_cm-1": 550, "strongest_line_percent_of_area": 49, "strongest_line_efficiency_1e-9_per_cm_per_sr": 110, "total_efficiency_1e-9_per_cm_per_sr": 230, "lines": [{"frequency_cm-1": 73, "symmetry": "Eg", "area_percent_of_strongest": "<1", "kinetic_energy_and_motion": "Ba 71%, Sn 21%"}, {"frequency_cm-1": 129, "symmetry": "Eg", "area_percent_of_strongest": 6, "kinetic_energy_and_motion": "Sn 51%, Ba 28%, O 21%"}, {"frequency_cm-1": 133, "symmetry": "A1g", "area_percent_of_strongest": 62, "kinetic_energy_and_motion": "Ba 88%"}, {"frequency_cm-1": 191, "symmetry": "A1g", "area_percent_of_strongest": 13, "kinetic_energy_and_motion": "Sn 75%"}, {"frequency_cm-1": 233, "symmetry": "Eg", "area_percent_of_strongest": "<1", "kinetic_energy_and_motion": "O 91%"}, {"frequency_cm-1": 261, "symmetry": "Eg", "area_percent_of_strongest": 4, "kinetic_energy_and_motion": "O 85%"}, {"frequency_cm-1": 268, "symmetry": "B1g", "area_percent_of_strongest": "<1", "kinetic_energy_and_motion": "O 100%"}, {"frequency_cm-1": 411, "symmetry": "A1g", "area_percent_of_strongest": 15, "kinetic_energy_and_motion": "O 91%"}, {"frequency_cm-1": 550, "symmetry": "A1g", "area_percent_of_strongest": 100, "kinetic_energy_and_motion": "O 90%; stretches Sn–O"}, {"frequency_cm-1": 608, "symmetry": "Eg", "area_percent_of_strongest": 1, "kinetic_energy_and_motion": "O 95%; stretches Sn–O"}], "optical_modes_by_where_symmetry_allows_them": {"Raman": "4A1g + B1g + 5Eg", "infrared": "5A2u + 6Eu", "neither Raman nor infrared": "B2u"}, "mean_electronic_permittivity": 4.12}, "structure": {"cell": {"a": 4.148, "c": 21.564}, "sites": [["Ba", "2a", 0, 0, 0], ["Ba", "4e", 0, 0, 0.1853], ["Sn", "4e", 0, 0, 0.4038], ["O", "2b", 0, 0, 0.5], ["O", "4e", 0, 0, 0.3084], ["O", "8g", 0, 0.5, 0.0952]], "relaxed_in": "r²SCAN", "starting_structure": "a calculated one from the Open Quantum Materials Database"}, "ground_state": {"method": "r²SCAN", "program": "dft", "energy_above_hull_meV_per_atom": 0, "magnetic_order": "none"}, "notes_on_the_results": {"notes": ["In the vibration at 550 cm⁻¹, with the largest move of an atom taken as 0.1 Å, the first-order changes of length include −0.01 to +0.11 Å for Sn–O (2.06 to 2.07 Å long) and −0.10 to +0.01 Å for Ba–O (2.65 to 2.94 Å long, and changing most at 2.65).", "For the three strongest lines, the sites with at least 15% of the kinetic energy are: O2 (86%) in the A1g line at 550 cm⁻¹; Ba2 (88%) in the A1g line at 133 cm⁻¹; O3 (83%) in the A1g line at 411 cm⁻¹. An element's sites are numbered in the structure's order.", "With a least direct gap of only 2.95 eV in r²SCAN, the Raman strengths are rough, and in our test a gap of 1.2 eV gave ZnO the wrong strongest line. They grow fast as a gap narrows, so any error in the gap shows in them, and a laser of 2.33 eV that is near the real gap, or above it, gives other strengths, by resonance.", "A separate calculation of its harmonic spectrum, by frozen waves, found no imaginary mode at its own wavevectors."]}, "run_times": {"this_property": ["r²SCAN DFPT Γ-point phonons, permittivity and Born charges with their ground state (12 atoms, 100 k-points, further k-points of its own for the field's response): 27 s on 16 vCPUs (AMD EPYC).", "r²SCAN DFPT Raman tensors and χ⁽²⁾ with their ground state (12 atoms, 64 k-points, further k-points of its own for the field's response): 48 s on 16 vCPUs (AMD EPYC).", "Together these used 20 vCPU-minutes."]}}